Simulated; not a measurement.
{"formula": "C12H10N4", "space_group": "P2_1/c", "property": "effective masses", "method": {"name": "r²SCAN+rVV10 without spin–orbit coupling or phonons, as the bare bands' conductivity masses, averaged over each edge's carriers at 300 K", "program": "The DFT code and BoltzTraP2 26.3.1"}, "notes": ["A carrier's mass is the harmonic mean over directions.", "The distance to the next band is the least at one k-point, among the states within 0.1 eV of the edge.", "A density-of-states mass gives the effective density of states at 300 K, and can lie under the conductivity mass where a band isn't parabolic.", "Values are capped at 50 mₑ. A heavier mass is only rough, and the interpolation's noise can make it far too light.", "Coordinates of k are in the reciprocal axes of the conventional cell.", "The remaining notes are on the crystal's structure and ground state.", "In a crystal of molecules, the gap in r²SCAN+rVV10 was typically 35 to 45% narrower than by G₀W₀ in our tests."], "caution": "Some of these results are doubtful; see the notes after them.", "values": {"electron_mass_mₑ": 13, "electron_masses_by_direction_mₑ": {"along a": 4.9, "along c": 48, "along b": "over 50"}, "electron_density_of_states_mass_mₑ": 11, "effective_density_of_conduction_states_at_300_K_per_cm3": 9.8e+20, "conduction_bottom_at": "zone-boundary point k = (0.5, 0, 0)", "distance_to_the_next_conduction_band_eV": 0.0, "hole_mass_mₑ": 17, "hole_masses_by_direction_mₑ": {"at 3° from a": 12, "along b": 18, "at 3° from the normal to the ab plane": 28}, "hole_density_of_states_mass_mₑ": 13, "effective_density_of_valence_states_at_300_K_per_cm3": 1.2e+21, "valence_top_at": "zone-boundary point k = (0.5, 0, 0)", "distance_to_the_next_valence_band_eV": 0.0}, "structure": {"cell": {"a": 3.66, "b": 10.826, "c": 12.586, "beta": 89.9}, "sites": [["C", "4e", 0.0258, 0.2394, 0.1554], ["C", "4e", 0.1044, 0.2261, 0.2628], ["C", "4e", 0.2302, 0.0443, 0.1187], ["C", "4e", 0.2575, 0.1157, 0.2985], ["C", "4e", 0.3216, 0.0228, 0.2237], ["C", "4e", 0.3442, 0.1015, 0.4104], ["H", "4e", 0.0925, 0.6753, 0.8744], ["H", "4e", 0.0482, 0.1998, 0.8186], ["H", "4e", 0.2713, 0.5273, 0.5594], ["H", "4e", 0.3015, 0.1806, 0.4631], ["H", "4e", 0.4445, 0.5637, 0.748], ["N", "4e", 0.0865, 0.1507, 0.0837], ["N", "4e", 0.4668, 0.5019, 0.946]], "relaxed_in": "r²SCAN+rVV10", "starting_structure": "a measured one from the Crystallography Open Database"}, "ground_state": {"method": "r²SCAN+rVV10", "program": "dft", "energy_above_hull_meV_per_atom": 278, "magnetic_order": "none"}, "notes_on_the_results": {"notes": ["Electrons, whose edge lies at the zone-boundary point k = (0.5, 0, 0): 4.92 mₑ along a, 48.3 along c and 310 along b, with a harmonic mean of 13.2. Their density-of-states mass, with all bands and valleys, is 11.5 mₑ. At the edge's own wavevector, the next band lies 0.01 eV higher. Among the states within 0.1 eV of the edge, that vertical distance falls to zero.", "HSE06 puts the conduction bottom at zone-boundary point k = (0.5, 0.5, 0), so the electrons' masses may differ from these.", "HSE06 puts the valence top at Γ, so the holes' masses may differ from these.", "The remaining notes are on the crystal's structure and ground state.", "Its volume ends 8% smaller than in the measured structure from which it began. The calculation leaves out thermal and zero-point expansion."], "on_the_method": {"known_error": "We have no test on crystals of molecules or on bands as narrow as its electrons' and holes', whose masses depend strongly on the functional, and whose real carriers often hop as small polarons."}}, "run_times": {"this_property": ["r²SCAN+rVV10 single point with band energies, 6 runs (52 atoms, 20 k-points): from 4 s (bands at 2 k-points) to 36 s (bands at 320 k-points) on 16 vCPUs (AMD EPYC), summing to 1.7 min.", "BoltzTraP2, band interpolation and Boltzmann transport (52 atoms, 8 bands, 148 irreducible k-points): 3 s on 4 vCPUs (AMD EPYC).", "Together these used 27 vCPU-minutes."]}}